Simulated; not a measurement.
{"formula": "CoMn2O4", "space_group": "P4_1", "property": "band gap", "method": {"name": "HSE06, without phonons or spin–orbit coupling", "program": "dft", "known_error": "In our tests on 44 magnetic insulators of 3d metals, HSE06 missed the measured gap, mostly an edge of absorption, by 0.7 eV on average, and was usually too wide."}, "notes": ["The least direct gap is taken within one spin.", "HSE06's band edges were sought on its k-mesh, at points where the ground state's bands lie at or near their edges, and where its own levels pointed to a narrower gap. So a place that symmetry doesn't fix is usually taken from those bands, and is only rough.", "Coordinates of k are in the reciprocal axes of the conventional cell.", "The remaining notes are on the crystal's structure and ground state.", "r²SCAN+U can choose the wrong magnetic order, or give one to a crystal that really has none.", "With a U, an order of the d orbitals can distort a crystal far more than it really does."], "caution": "The crystal's structure or ground state is in some doubt; see the notes after the results.", "values": {"band_gap_eV": 1.77, "gap_type": "indirect", "valence_top_at": "X", "conduction_bottom_at": "M", "least_direct_gap_eV": 1.89, "least_direct_gap_at": "near k = (0.5, 0.5, 0.25)", "sizes_of_the_largest_moments_within_atomic_spheres_μB": {"Mn": 4.0, "Co": 2.59}}, "structure": {"cell": {"a": 6.021, "c": 8.32}, "sites": [["Co", "4a", 0.0009, 0.2503, 0], ["Mn", "4a", 0.2467, 0.7515, 0.1237], ["Mn", "4a", 0.2537, 0.4986, 0.7485], ["O", "4a", 0.0353, 0.7253, 0.7469], ["O", "4a", 0.0399, 0.2665, 0.7481], ["O", "4a", 0.2675, 0.4791, 0.9802], ["O", "4a", 0.2694, 0.5175, 0.5181]], "relaxed_in": "r²SCAN+U (U = 2.3 eV on Co and 1.7 eV on Mn)", "starting_structure": "a calculated one from the Open Quantum Materials Database"}, "ground_state": {"method": "r²SCAN+U", "program": "dft", "energy_above_hull_meV_per_atom": 32, "band_gap_eV": 1.0, "magnetic_order": "ferrimagnetic"}, "notes_on_the_results": {"notes": ["Both edges belong to the majority spin.", "The remaining notes are on the crystal's structure and ground state.", "The crystal's structure is within 0.1 Å of space group P4_122.", "The crystal's relaxation began in space group P4_122 with 28 atoms in the primitive cell, and didn't keep that symmetry.", "The crystal lies 32 meV per atom above another structure of this formula, one from the Materials Project in space group I4_1/amd."]}, "run_times": {"this_property": ["HSE06 single point with band energies (28 atoms, 32 k-points, bands at 4 k-points, spin-polarised): 4.0 min on 16 vCPUs (Intel Xeon)."]}}